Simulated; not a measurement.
{"formula": "Tm2CrS4", "space_group": "Pca2_1", "property": "magnetic ground state among collinear orders", "method": {"name": "r²SCAN", "program": "our DFT code", "known_error": "On insulators without a U in our tests, it told rightly whether a magnet has a net moment or is an antiferromagnet in 124 of 135, missed measured ordered moments by 0.4 μB on average, and gave an order to 9 of 22 that really have none. Its competing phases and elements may have used any of our builds. Put on one zero, their energies agreed within 0.13 meV per atom in nine of ten, but about one magnetic run in fifty ended in another state."}, "notes": ["The moments are spins alone, and a site's is that within a sphere whose radius is about 0.4 of its atom's shortest bond.", "A label such as Cr1 counts that element's sites, in the structure's order.", "Tm is calculated as trivalent, with its 4f electrons held in the core, so their moment and levels are left out. Its PAW file is pslibrary's, regenerated with an added f projector that was set by agreement with VASP.", "Tm's empty 4f level may really lie below the conduction band, and narrow the gap.", "r²SCAN puts the magnetic metals Cr, Fe and Co too low in energy beside many of their compounds, so this crystal's energy above the hull may be too high."], "caution": "Some of these results are doubtful; see the notes after them.", "values": {"magnetic_order_without_4f_moments": "antiferromagnetic", "kind_of_order_is_decided_in_this_method": true, "net_moment_without_4f_moments_μB_per_formula_unit": 0.0, "site_moments_without_4f_moments_μB": {"Cr1": [3.42, -3.42], "Cr2": [3.39, -3.39], "S2": [0.05, -0.05], "S4": [0.04, -0.04]}, "list_of_orders": [{"order": "the ground state's order (spins opposed in all of the Cr1–Cr2 pairs at 3.91 Å, none at 5.19 Å, none at 5.21 Å and all at 5.91 Å)", "energy_meV_per_magnetic_atom": -3.6}, {"order": "spins opposed in all of the Cr1–Cr2 pairs at 3.91 Å, none at 5.19 Å, none at 5.21 Å and none at 5.91 Å", "energy_meV_per_magnetic_atom": -2.1}, {"order": "spins opposed in half of the Cr1–Cr2 pairs at 3.91 Å, none at 5.19 Å, none at 5.21 Å and half at 5.91 Å", "energy_meV_per_magnetic_atom": -1.3}, {"order": "parallel spins", "energy_meV_per_magnetic_atom": 0}, {"order": "spins opposed in all of the Cr1–Cr2 pairs at 3.91 Å, all at 5.19 Å, all at 5.21 Å and none at 5.91 Å", "energy_meV_per_magnetic_atom": 78}]}, "structure": {"cell": {"a": 12.441, "b": 7.416, "c": 12.443}, "sites": [["Tm", "4a", 0.1075, 0.1137, 0], ["Tm", "4a", 0.1287, 0.6151, 0.361], ["Tm", "4a", 0.1347, 0.3655, 0.6934], ["Tm", "4a", 0.1341, 0.8654, 0.6967], ["Cr", "4a", 0.1098, 0.6155, 0.9935], ["Cr", "4a", 0.1272, 0.1171, 0.3635], ["S", "4a", 0.009, 0.1174, 0.8083], ["S", "4a", 0.0259, 0.6177, 0.817], ["S", "4a", 0.0294, 0.6161, 0.5552], ["S", "4a", 0.0505, 0.1174, 0.5479], ["S", "4a", 0.2099, 0.1145, 0.1866], ["S", "4a", 0.2119, 0.6162, 0.1646], ["S", "4a", 0.2256, 0.8557, 0.9143], ["S", "4a", 0.2382, 0.3521, 0.9085]], "relaxed_in": "r²SCAN", "starting_structure": "a calculated one from the Materials Project"}, "ground_state": {"method": "r²SCAN", "program": "our DFT code", "energy_above_hull_meV_per_atom": 25}, "notes_on_the_results": {"notes": ["By their coarse meshes of k-points, the list's energies can be several meV off.", "Spins are opposed in all of the Cr1–Cr2 pairs at 3.91 Å and in none at 5.19 Å. The spins form alternating (112) layers, 1.0 to 1.2 Å apart. The pairs that S bridges at over 140° are Cr–S–Cr at 5.19 Å (169°) and 5.21 Å (169°), all parallel.", "This is the lowest state found from 52 collinear starts. The list's distances and energies, per Cr, are from rougher runs with fewer k-points, on the structure relaxed from parallel spins. With the full k-points, and relaxed only where that promised a gain, this state lies 3.8 meV per Cr below parallel spins. Relaxing this order promised next to no gain, so its structure is the one to which the parallel start relaxed. The list leaves out further states, from +0.4 up.", "Calculated moments can open a gap as narrow as this crystal's in one that is really a metal, as r²SCAN's do in TaSe₂, though a real gap may also be wider."]}}